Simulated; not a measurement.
{"formula": "Rb2RhTe3O12", "space_group": "R-3m", "property": "band gap", "method": {"name": "HSE06, without phonons or spin–orbit coupling", "program": "dft", "known_error": "In our one test on a magnet of a 4d or 5d metal HSE06's gap was about 2 eV wider than the measured one, and in 44 magnetic insulators of 3d metals it missed by 0.7 eV on average."}, "notes": ["Whether the gap is direct is judged in the zone of the magnetic cell, which is twice as large as the crystal's primitive cell and folds its bands.", "Spin–orbit coupling, which is left out, may change this gap.", "An atomic sphere holds only a third to three quarters of a 4d or 5d ion's spin.", "The remaining notes are on the crystal's structure and ground state.", "The magnetic orders were compared without spin–orbit coupling, which is strong on Rh, and can change which is lowest.", "r²SCAN can choose the wrong magnetic order, or give one to a crystal that really has none."], "caution": "Some of these results are doubtful; see the notes after them.", "values": {"band_gap_eV": 1.66, "gap_type": "indirect", "least_direct_gap_eV": 1.83, "band_gap_with_spin_orbit_eV": null, "sizes_of_the_largest_moments_within_atomic_spheres_μB": {"Rh": 0.57}}, "structure": {"cell": {"a": 7.223, "c": 17.16}, "sites": [["Rb", "6c", 0, 0, 0.3734], ["Rh", "3a", 0, 0, 0], ["Te", "9d", 0.5, 0, 0.5], ["O", "18h", 0.1309, 0.8691, 0.1902], ["O", "18h", 0.1354, 0.8646, 0.9409]], "relaxed_in": "r²SCAN", "starting_structure": "a guess, made by putting other elements into another crystal's structure, and relaxing or resizing it with learned potentials"}, "ground_state": {"method": "r²SCAN", "program": "dft", "energy_above_hull_meV_per_atom": 0, "band_gap_eV": 0.21, "band_gap_with_spin_orbit_eV": 0.21, "magnetic_order": "antiferromagnetic"}, "notes_on_the_results": {"notes": ["HSE06 can hold up moments and open a false gap in a compound of a 4d or 5d metal that is really a metal, as many ruthenates and molybdates are.", "HSE06 with spin–orbit coupling isn't set up here for magnets. The change that the coupling makes in r²SCAN would leave a gap of 1.66 eV, but what it does to this partly filled shell there needn't hold in HSE06.", "The remaining notes are on the crystal's structure and ground state.", "A distortion to a lower symmetry strains the crystal by up to 0.3% and shifts atoms by up to 0.09 Å, which is averaged out in the structure that is given.", "The ground state's band edges weren't searched for again with spin–orbit coupling, so its gap with that may be too wide."]}, "run_times": {"this_property": ["HSE06 single point with band energies, 2 runs (36 atoms, 15 k-points, spin-polarised): 1.8 min (bands at 7 k-points) and 3.5 min (bands at 9 k-points) on 16 vCPUs (Intel Xeon)."]}}